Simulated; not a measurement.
{"formula": "YMg2Pd3", "space_group": "P4/mmm", "property": "relaxed structure and formation energy", "method": {"name": "r²SCAN", "program": "dft", "known_error": "On alloys and other crystals with few anions or none in our tests, it missed measured formation enthalpies by 0.05 eV per atom and volumes by 1.5% on average. Its competing phases and elements may have used any of our builds. Put on one zero, their energies agreed within 0.13 meV per atom in nine of ten, but about one magnetic run in fifty ended in another state."}, "notes": ["A learned potential took the relaxation's first steps, and DFT finished it. No distortion of lower symmetry was looked for, except any that an order of spins or orbitals brings, so the crystal may be unstable against one.", "The hull is built from a list of measured and predicted phases of these elements, in the same method. Most of those were relaxed by a learned potential and then loosely by DFT, which in a few left the potential's cell as it was.", "In our tests the cohesive energies of 22 transition metals missed by 0.4 eV per atom on average, and a compound carries its elements' errors in proportion.", "The states at the Fermi level are averaged over about 0.1 eV.", "A label such as Pd1 counts that element's sites, in the structure's order.", "The formation energy is relative to hcp Y (ferromagnetic in r²SCAN, unlike the real metal; the moments lower that metal by about 40 meV per Y atom), hcp Mg and fcc Pd (ferromagnetic in r²SCAN, unlike the real metal; the moments lower that metal by about 10 meV per Pd atom).", "Our list of phases has no other structure of this formula, so none was compared."], "values": {"formation_energy_eV_per_atom": -0.742, "energy_above_hull_meV_per_atom": 43, "cohesive_energy_eV_per_atom": 4.05, "band_gap_eV": 0.0, "states_at_fermi_level_per_eV_per_atom": 0.42, "unenhanced_sommerfeld_coefficient_mJ_per_K2_per_mol_of_atoms": 1.0, "density_g_per_cm3": 7.14, "volume_Å3_per_atom": 17.71, "magnetic_order": "none", "dimensions_of_bonding": 3, "is_polar": false, "nearest_neighbours_Å": {"Mg–Pd": 2.78, "Y–Pd": 2.97}, "neighbours": {"Y": "8 Pd at 2.97 Å, 4 Y at 3.31 Å and 2 Mg at 3.35 Å", "Mg": "8 Pd (4 at 2.78 and 4 at 2.79 Å), 5 Mg (1 at 2.99 and 4 at 3.31 Å) and 1 Y at 3.35 Å", "Pd1": "8 Mg at 2.78 Å and 2 Pd at 3.02 Å", "Pd2": "4 Mg at 2.79 Å, 4 Y at 2.97 Å and 5 Pd (1 at 3.02 and 4 at 3.31 Å)"}, "lowest_mixture_of_other_formulas": [{"formula": "MgPd", "space_group": "Pm-3m", "share_of_atoms": 0.667, "formation_energy_eV_per_atom": -0.717, "structure_is_from": "the Materials Project"}, {"formula": "YPd", "space_group": "Cmcm", "share_of_atoms": 0.333, "formation_energy_eV_per_atom": -0.921, "structure_is_from": "the Materials Project"}], "energy_above_that_mixture_meV_per_atom": 43}, "structure": {"cell": {"a": 3.311, "c": 9.694}, "sites": [["Y", "1a", 0, 0, 0], ["Mg", "2g", 0, 0, 0.3455], ["Pd", "1d", 0.5, 0.5, 0.5], ["Pd", "2h", 0.5, 0.5, 0.1885]], "relaxed_in": "r²SCAN", "before_relaxation": {"source": "a calculated one from the Alexandria database", "space_group": "P4/mmm", "cell": {"a": 3.314, "c": 9.888}, "sites": [["Y", "1a", 0, 0, 0], ["Mg", "2g", 0, 0, 0.3442], ["Pd", "1d", 0.5, 0.5, 0.5], ["Pd", "2h", 0.5, 0.5, 0.1881]]}}, "notes_on_the_results": {"notes": ["No lower state came from starting with parallel spins."]}, "run_times": {"relaxation_and_ground_state": ["The learned potential PET-MAD, first guess at the structure, which DFT may not use (6 atoms): 13 s on 4 vCPUs (Intel Xeon).", "r²SCAN single point, 5 runs (6 atoms): from 6 s (288 k-points, light settings) to 13 s (864 k-points) on 4 vCPUs (AMD EPYC), summing to 46 s.", "r²SCAN relaxation (6 atoms, 384 k-points, 5 steps): 13 s on 4 vCPUs (AMD EPYC).", "r²SCAN single point with band energies (6 atoms, 392 k-points, bands at 205 k-points): 19 s on 4 vCPUs (AMD EPYC).", "Together these used 6.1 vCPU-minutes."]}}